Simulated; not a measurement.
{"formula": "SrBiNpO6", "space_group": "P-31c", "property": "spin–orbit splittings at the band edges", "method": {"name": "r²SCAN with spin–orbit coupling", "program": "dft", "known_error": "In our tests on 11 semiconductors with no atom heavier than tellurium, r²SCAN's split-off energies were typically 5% under the measured ones (in Carrier and Wei, arXiv:cond-mat/0403409), while its gaps are usually too narrow, and its spin splittings have had only one test against measurement (Sakano et al., arXiv:1205.3005)."}, "notes": ["The bands, and so the gap, were made self-consistent with spin–orbit coupling, with no atom moved.", "The crystal has an inversion, which with time reversal keeps every level twofold, so no band's spins are split.", "Coordinates of k are in the reciprocal axes of the conventional cell.", "The remaining notes are on the crystal's structure and ground state.", "Where empty 5f levels set the gap, that in r²SCAN can be far narrower than a hybrid functional's, and we haven't tested it against measurement.", "With spin–orbit coupling a gap in r²SCAN is usually too narrow, so it needn't be nearer the real one than the gap without."], "values": {"r²SCAN_gap_without_the_coupling_eV": 1.38, "r²SCAN_gap_with_the_coupling_eV": 1.16, "valence_top_at": "M", "conduction_bottom_at": "near k = (0.5, −0.25, 0.21)", "valence_spin_splitting_meV": 0, "valence_spin_splitting_coefficient_α_eV_Å": 0, "conduction_spin_splitting_meV": 0, "conduction_spin_splitting_coefficient_α_eV_Å": 0}, "structure": {"cell": {"a": 5.902, "c": 9.929}, "sites": [["Sr", "2b", 0, 0, 0], ["Bi", "2c", "1/3", "2/3", 0.25], ["Np", "2d", "2/3", "1/3", 0.25], ["O", "12i", 0.04, 0.383, 0.6402]], "relaxed_in": "r²SCAN", "starting_structure": "a calculated one from the Alexandria database"}, "ground_state": {"method": "r²SCAN", "program": "dft", "energy_above_hull_meV_per_atom": 114, "magnetic_order": "none"}, "notes_on_the_results": {"notes": ["Without the coupling, neither edge is a threefold level that lies clear of the other bands, so no split-off energy is given."]}, "run_times": {"this_property": ["r²SCAN+SOC single point with band energies (18 atoms, 48 k-points, with a search for the band edges over many further k-points): 3.1 min on 16 vCPUs (AMD EPYC)."]}}